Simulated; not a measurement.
{"material": "amorphous La₄₃Al₃₇Hf₂₀ oxide", "family": "amorphous high-κ oxides", "design": {"base": "La", "second": "Hf", "second_percent": 20, "third": "Al", "third_percent": 37, "fourth": null, "fourth_percent": 0, "nitrogen": 0}, "nominal_atomic_percent": {"Al": 14.23, "Hf": 7.69, "La": 16.54, "O": 61.54}, "method": "One cell of this glass, which learned potentials quenched from the melt and DFT then relaxed. One cell's values scatter about the glass's. Springs kept the hot anions from pairing. So fast a quench leaves more disorder than a real glass has, and the composition may really crystallise or unmix. VASP then calculated the cells in r²SCAN+rVV10 at one k-point, without spin. A cell counts as relaxed if no force is over 0.15 eV/Å. A learned potential proposes how the ions follow a strain or a field, and directions in which it slides are pinned. That can leave one cell's modulus a fifth too high. The moduli are Voigt's averages, an upper bound. Neighbours are counted within 1.32 times the cation's usual distance to its three nearest anions, and their means are over the cations. The mean bond length averages each kind of bond's median. The formation energy is from the elements' crystals and molecules, whose runs had their own cutoff and k-meshes, with no correction. The electrons' responses are plain r²SCAN's. The spectrum is of independent electrons on a finer mesh, with the empty bands raised by HSE06's shift. Tauc's line is fitted where α is 30,000 to 200,000 per cm, and no gap is given where it ends well below the cells' lowest transitions. The index is at 633 nm, from ε∞ in a finite field, with that spectrum's dispersion.", "check_against_measurements": {"summary": "Against measurements on dense films and bulk glasses of oxides and oxynitrides, this method's mean error, and its root-mean-square error in a change, were: density 1% low and 5% (45 cases); Young's modulus 18% low and 21% (29 cases); index 1% high and 3% (34 cases); dielectric constant κ 3% low and 37% (76 cases); Tauc gap 13% low and 23% (31 cases, and 1 with no value). Over amorphous materials of all sorts, they were 1% high and 2% for 50 bond lengths, and 1% high and 13% for 53 coordination numbers. No formation energy or thermal conductivity was compared.", "properties": {"density": {"bar": "met", "least_change_taken_as_resolved": "12%"}, "Young's modulus": {"bar": "missed, with an error in a change of 21% (23% among films), against a bar of 11% and 64% for predicting no change", "least_change_taken_as_resolved": "26%"}, "refractive index": {"bar": "missed, with an error in a change of 4.1% among films, against a bar of 3.5% and 19% for predicting no change", "least_change_taken_as_resolved": "7%"}, "dielectric constant κ": {"bar": "missed, with an error in a change of 37% (45% among films), against a bar of 15% and 90% for predicting no change", "least_change_taken_as_resolved": "57%"}, "Tauc gap": {"bar": "missed, with an error in a change of 23%, against a bar of 9% and 39% for predicting no change", "least_change_taken_as_resolved": "26%"}, "mean bond length": {"bar": "missed, with an error in a change of 2.7% among films, against a bar of 2% and 22% for predicting no change", "least_change_taken_as_resolved": "4%"}, "mean coordination number": {"bar": "missed, with an error in a change of 13% (15% among films), against a bar of 10% and 69% for predicting no change", "least_change_taken_as_resolved": "17%"}}}, "known_limit": "In the comparison with measurements, five of nine films with much La or Zr had a calculated κ of 1.6 to 1.8 times the measured one, though two of LaLuO₃ had a third too little. So a rise in κ that comes from adding either may not be real.", "atoms_in_the_cell": {"Al": 14, "Hf": 7, "La": 18, "O": 62}, "density_g_per_cm3": 5.886, "youngs_modulus_gpa": 86.465, "mean_coordination": 5.846, "mean_bond_length_angstrom": 2.255, "formation_energy_ev_per_atom": -3.569, "bulk_modulus_gpa": 83.552, "shear_modulus_gpa": 32.566, "failures": [], "structure_from_the_learned_potential": {"cubic_cell_side_angstrom": 11.304, "positions_angstrom": {"Al": [[10.143, 7.579, 1.153], [10.683, 3.739, 3.719], [9.658, 5.577, 7.275], [10.723, 8.199, 7.615], [6.208, 0.424, 0.512], [1.62, 4.977, 4.64], [7.978, 10.792, 5.977], [3.295, 10.706, 1.374], [7.449, 6.882, 9.121], [9.766, 3.344, 0.862], [3.551, 2.131, 11.279], [2.345, 7.56, 6.654], [7.747, 2.738, 9.972], [0.104, 10.718, 8.726]], "Hf": [[4.906, 4.901, 10.078], [4.845, 4.042, 3.95], [10.364, 0.105, 4.53], [2.311, 1.978, 3.686], [1.953, 5.096, 8.093], [3.21, 10.89, 9.518], [10.643, 5.881, 10.109]], "La": [[2.08, 7.866, 10.282], [0.489, 2.327, 10.023], [3.652, 2.264, 7.132], [4.268, 7.446, 3.673], [0.039, 11.084, 1.226], [5.07, 11.258, 3.998], [2.111, 4.969, 1.238], [6.508, 4.483, 6.968], [10.444, 2.552, 6.874], [5.616, 8.209, 0.129], [11.17, 7.573, 4.372], [5.336, 8.998, 7.505], [7.508, 7.379, 5.123], [7.594, 5.536, 1.567], [7.853, 2.141, 3.34], [8.033, 9.627, 2.469], [8.303, 10.559, 9.589], [1.859, 10.629, 6.11]], "O": [[6.489, 6.135, 10.451], [9.178, 6.581, 0.084], [1.666, 9.876, 8.767], [8.786, 9.586, 4.879], [6.531, 0.591, 2.212], [0.781, 1.142, 4.851], [9.848, 9.292, 0.963], [9.44, 0.456, 6.274], [4.282, 9.516, 2.167], [2.869, 3.707, 4.914], [4.379, 0.531, 0.369], [11.071, 4.94, 8.115], [6.684, 4.065, 3.121], [6.537, 7.545, 2.335], [1.731, 6.406, 3.532], [2.237, 10.214, 0.076], [3.059, 1.611, 9.64], [4.012, 5.334, 2.652], [9.208, 2.392, 9.002], [5.981, 8.955, 4.972], [1.06, 3.595, 3.118], [9.426, 7.319, 2.791], [7.042, 0.513, 4.892], [6.997, 1.19, 10.464], [10.898, 4.21, 11.181], [0.409, 6.962, 0.599], [1.953, 5.926, 6.164], [0.02, 7.504, 9.101], [7.177, 10.368, 7.459], [8.141, 3.506, 0.234], [8.718, 4.419, 6.413], [2.907, 7.131, 8.229], [3.321, 0.894, 5.189], [9.745, 7.174, 6.518], [2.31, 0.309, 2.485], [2.008, 2.613, 0.588], [10.913, 0.039, 10.243], [1.614, 3.198, 7.662], [5.556, 5.87, 4.972], [3.876, 6.416, 11.102], [3.96, 4.512, 8.33], [10.103, 9.719, 8.141], [4.373, 9.308, 9.764], [0.798, 8.406, 6.539], [9.896, 2.354, 4.464], [4.516, 3.559, 0.095], [6.452, 3.704, 9.195], [11.137, 4.9, 4.952], [9.44, 0.164, 2.8], [8.91, 5.973, 8.854], [3.896, 11.082, 7.645], [10.496, 1.804, 0.835], [7.191, 8.534, 9.544], [6.925, 10.128, 0.35], [6.698, 6.88, 7.47], [9.545, 4.11, 2.434], [1.554, 5.356, 10.026], [5.418, 3.015, 5.699], [0.3, 9.87, 4.193], [4.232, 2.281, 3.072], [3.38, 8.619, 5.754], [0.601, 0.748, 7.736]]}}, "structure_relaxed_by_dft": {"cubic_cell_side_angstrom": 11.303, "positions_angstrom": {"Al": [[10.128, 7.58, 1.158], [10.677, 3.721, 3.73], [9.657, 5.57, 7.277], [10.737, 8.201, 7.61], [6.202, 0.434, 0.505], [1.608, 4.965, 4.639], [7.995, 10.783, 5.999], [3.282, 10.708, 1.374], [7.461, 6.878, 9.138], [9.768, 3.348, 0.869], [3.554, 2.134, 11.289], [2.358, 7.561, 6.634], [7.758, 2.748, 9.967], [0.102, 10.723, 8.729]], "Hf": [[4.905, 4.895, 10.089], [4.834, 4.046, 3.949], [10.348, 0.096, 4.54], [2.314, 1.971, 3.692], [1.952, 5.107, 8.083], [3.201, 10.892, 9.516], [10.649, 5.888, 10.111]], "La": [[2.09, 7.869, 10.271], [0.48, 2.34, 10.028], [3.646, 2.249, 7.141], [4.289, 7.453, 3.659], [0.026, 11.08, 1.23], [5.084, 11.231, 4.014], [2.099, 4.97, 1.23], [6.469, 4.511, 6.979], [10.474, 2.562, 6.857], [5.609, 8.214, 0.126], [11.176, 7.586, 4.372], [5.322, 8.986, 7.514], [7.543, 7.36, 5.129], [7.589, 5.53, 1.565], [7.849, 2.144, 3.323], [8.009, 9.651, 2.489], [8.304, 10.554, 9.601], [1.849, 10.634, 6.112]], "O": [[6.489, 6.131, 10.457], [9.168, 6.592, 0.077], [1.658, 9.876, 8.76], [8.831, 9.588, 4.902], [6.525, 0.593, 2.207], [0.779, 1.139, 4.86], [9.822, 9.293, 0.984], [9.447, 0.456, 6.302], [4.286, 9.53, 2.176], [2.867, 3.707, 4.91], [4.372, 0.528, 0.372], [11.073, 4.936, 8.113], [6.667, 4.055, 3.096], [6.525, 7.543, 2.305], [1.685, 6.387, 3.518], [2.228, 10.195, 0.078], [3.069, 1.614, 9.647], [3.997, 5.345, 2.659], [9.233, 2.422, 9.008], [6.024, 8.949, 4.944], [1.049, 3.58, 3.119], [9.421, 7.301, 2.799], [7.087, 0.469, 4.856], [7.001, 1.197, 10.454], [10.904, 4.226, 11.204], [0.398, 6.979, 0.586], [1.965, 5.929, 6.145], [0.04, 7.494, 9.084], [7.156, 10.376, 7.462], [8.142, 3.505, 0.24], [8.675, 4.455, 6.402], [2.925, 7.13, 8.207], [3.33, 0.882, 5.176], [9.763, 7.168, 6.522], [2.289, 0.317, 2.474], [2.005, 2.623, 0.583], [10.894, 0.035, 10.244], [1.618, 3.204, 7.645], [5.559, 5.869, 4.961], [3.868, 6.416, 11.099], [3.958, 4.513, 8.34], [10.106, 9.717, 8.137], [4.364, 9.305, 9.753], [0.812, 8.409, 6.529], [9.892, 2.327, 4.466], [4.52, 3.561, 0.114], [6.454, 3.708, 9.2], [11.138, 4.84, 5.002], [9.447, 0.162, 2.795], [8.921, 5.977, 8.858], [3.891, 11.081, 7.645], [10.495, 1.809, 0.833], [7.193, 8.531, 9.556], [6.923, 10.139, 0.352], [6.711, 6.891, 7.481], [9.535, 4.098, 2.449], [1.548, 5.356, 10.021], [5.418, 3.015, 5.693], [0.312, 9.87, 4.174], [4.224, 2.288, 3.059], [3.39, 8.627, 5.732], [0.616, 0.757, 7.749]]}}, "run_times": ["melt and quench on the learned potential PET-MAD-S 1.6 (with VASP's single points, to correct its pressure), 6 runs (96 to 101 atoms): 3,624 to 7,517 s each on 4 vCPUs (Intel Xeon).", "r²SCAN+rVV10 relaxation in VASP, 6 runs (96 to 101 atoms): 331 to 1,285 s each on 16 vCPUs (AMD EPYC, Intel Xeon).", "r²SCAN response to a field in VASP, 4 runs (96 to 99 atoms): 1,170 to 3,258 s each on 16 vCPUs (AMD EPYC, Intel Xeon).", "r²SCAN+rVV10 force constants in VASP, 4 runs (96 to 99 atoms): 701 to 1,203 s each on 16 vCPUs (AMD EPYC, Intel Xeon).", "r²SCAN+rVV10 elastic constants in VASP, 6 runs (96 to 101 atoms): 1,411 to 3,773 s each on 16 vCPUs (AMD EPYC, Intel Xeon).", "HSE06 levels in VASP, 4 runs (96 to 99 atoms): 182 to 437 s each on 16 vCPUs (AMD EPYC, Intel Xeon).", "r²SCAN optical spectrum in VASP, 4 runs (96 to 99 atoms): 857 to 1,467 s each on 16 vCPUs (AMD EPYC, Intel Xeon)."]}